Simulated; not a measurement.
{"formula": "La0.208Lu1.792O3", "space_group": "Ia-3", "property": "random alloy", "of": {"alloy": "(La1-xLux)2O3", "x": 0.896}, "method": {"name": "r²SCAN on a special quasirandom cell of 120 atoms, at 0 K and without the entropy of mixing; the gap is HSE06's without spin–orbit coupling, self-consistent on one k-point, plus what a dense mesh adds in the end members, and with degenerate band edges averaged", "program": "The DFT code, and icet 4.0 for the arrangement", "known_error": "In our tests on crystals other than halides to which it gave 4 to 6 eV, HSE06 missed 14 measured band gaps by 0.4 eV on average, nearly always too narrow, and 28 edges of absorption by as much, either way; in 15 alloys, mostly of tetrahedral semiconductors, its bowing was 0.2 eV off on average."}, "notes": ["In our tests two codes' mixing energies differed by up to 1.3 meV per atom, which here would be 0.03 eV in the interaction parameter.", "The distances are means over each shared site's 6 nearest atoms.", "La is spread evenly over 2 kinds of site, though real atoms may prefer one.", "Our list of phases has no other structure of this formula, so none was compared."], "values": {"band_gap_eV": 5.22, "band_gap_with_spin_orbit_eV": 5.03, "gap_type": "direct", "valence_top_at": "Γ", "conduction_bottom_at": "Γ", "bowing_at_this_x_eV": 1.12, "bowing_with_spin_orbit_eV": 1.05, "end_members_gaps_in_this_structure_eV": {"La2O3": 4.92, "Lu2O3": 5.36}, "mixing_energy_meV_per_atom": 18.4, "interaction_parameter_eV_per_shared_site": 0.492, "formation_energy_eV_per_atom": -3.823, "density_g_per_cm3": 9.06, "volume_Å3_per_atom": 14.32, "volume_above_vegards_law_percent": -0.1, "mean_nearest_neighbour_distances_Å": {"La–O": 2.39, "Lu–O": 2.24}}, "structure": {"cell": {"a": 10.463}, "sites": [[{"La": 0.104, "Lu": 0.896}, "8a", 0, 0, 0], [{"La": 0.104, "Lu": 0.896}, "24d", 0.2823, 0, 0.25], ["O", "48e", 0.0979, 0.1413, 0.6295]], "relaxed_in": "r²SCAN", "starting_structure": "one between the relaxed La2O3 and Lu2O3, both begun in the structure of La2O3, which is a calculated one from the Materials Project"}, "ground_state": {"method": "r²SCAN", "program": "dft", "energy_above_hull_meV_per_atom": 21}, "notes_on_the_results": {"notes": ["The gap with spin–orbit coupling is HSE06's, less the 0.19 eV that the coupling takes from r²SCAN's gap in this cell.", "The bowing is of the gap at Γ, which is 5.09 eV in La2O3 and 5.36 in Lu2O3.", "The structure is the supercell's average, in La2O3's symmetry, and the atoms lie up to 0.23 Å from its sites. A learned potential took the relaxation's first steps, and DFT finished it.", "The formation energy is relative to hcp Lu (ferromagnetic in r²SCAN, unlike the real metal; the moments lower it by about 25 meV per atom), double hcp La and O₂ molecules."]}, "run_times": {"this_property": ["The learned potential PET-MAD, first guess at the structure, which DFT may not use, 2 runs (40 atoms): 15 to 16 s each on 4 vCPUs (AMD EPYC).", "r²SCAN single point, 3 runs (40 atoms): from 11 s (4×4×4 k-mesh) to 14 s (5×5×5 k-mesh) on 16 vCPUs (AMD EPYC), summing to 37 s.", "r²SCAN single point, 3 runs (40 atoms): from 30 s (24 k-points) to 32 s (3×3×3 k-mesh, spin-polarised) on 4 vCPUs (AMD EPYC), summing to 92 s.", "r²SCAN relaxation, 3 runs: from 11 s (40 atoms, 3×3×3 k-mesh, 5 steps) to 2.7 min (120 atoms, 2×2×2 k-mesh, 5 steps) on 16 vCPUs (AMD EPYC), summing to 3.1 min.", "r²SCAN single point with band energies, 5 runs: from 12 s (40 atoms, 3×3×3 k-mesh, bands at 19 k-points) to 35 s (120 atoms, 1 k-point, bands at 2 k-points) on 16 vCPUs (AMD EPYC), summing to 99 s.", "r²SCAN single point with band energies, 3 runs (40 atoms, bands at 2 k-points): from 16 s (3×3×3 k-mesh) to 16 s (3 k-points) on 4 vCPUs (AMD EPYC), summing to 48 s.", "The learned potential PET-MAD, relaxations of the shaken end members, with the choice of their supercell (120 atoms): 77 s on 4 vCPUs (AMD EPYC).", "HSE06 single point with band energies, 3 runs (40 atoms, bands at 2 k-points): from 30 s (2×2×2 k-mesh) to 1.9 min (3 k-points) on 16 vCPUs (AMD EPYC), summing to 4.0 min.", "HSE06 single point with band energies (40 atoms, 3×3×3 k-mesh, bands at 2 k-points): 65 s on 32 vCPUs (AMD EPYC).", "icet and the learned potential PET-MAD, search for a special quasirandom structure, and its relaxation to start DFT from (120 atoms): 2.0 min on 4 vCPUs (AMD EPYC).", "r²SCAN+SOC single point with band energies, 3 runs: from 21 s (40 atoms, 3 k-points, bands at 2 k-points) to 2.2 min (120 atoms, 1 k-point, bands at 1 k-point) on 16 vCPUs (AMD EPYC), summing to 3.0 min.", "HSE06 single point with unfolded bands (120 atoms, 1 k-point, bands at 2 k-points): 33 min on 32 vCPUs (AMD EPYC).", "Together these used 22 vCPU-hours.", "Its runs, timed or not, include those on its pure end members."]}}